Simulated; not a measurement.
{"series": "Loss of C6H6 from M(C6H6)2 as a neutral molecule, in the gas", "what_changes": "the central atom, M", "about": "These values are gathered from the members' own records, and the series may have further members that aren't given here. A pair of members is compared in the methods that have both. The methods disagree on it if two put it in opposite orders, each by more than any stated margin, and it's otherwise too close to tell if one is within that margin. Signs are counted likewise. A percentage is null where the mean size is within the margin. Agreement between methods doesn't show that they're right.", "quantities": [{"quantity": "the reaction's enthalpy at 298 K, in kJ/mol", "methods_and_checks": ["Single points, in Gaussian bases, on PBE0-D3(BJ) structures, with shared vibrational and spin–orbit terms. CCSD(T) is in a triple-zeta basis, with MP2's correction to quadruple zeta. A member may never have been made. The check that follows covers only the members that are marked as within it. On 25 measured binding enthalpies of neutral ligands (mostly CO on transition metals, and amines and ethers on group 13), ωB97M-V is off by a mean of 13 kJ/mol (12%), and misses the marks that were set beforehand."], "members": [{"member": "Cr(C6H6)2", "note": "ωB97M-V's reaction energy is 94 kJ/mol below CCSD(T)'s 338 (both electronic), so the main value is unsure. Its own record has more doubts.", "ωB97M-V": 241.1, "PBE0-D3(BJ)": 198.9, "r²SCAN-D4": 249.3, "ωB97M(2)": 409.3, "CCSD(T)": 334.8}, {"member": "Mo(C6H6)2", "note": "ωB97M-V's reaction energy is 38 kJ/mol below CCSD(T)'s 373 (both electronic), so the main value is unsure.", "ωB97M-V": 329.0, "PBE0-D3(BJ)": 342.0, "r²SCAN-D4": 346.4, "ωB97M(2)": 376.8, "CCSD(T)": 367.3}, {"member": "W(C6H6)2", "note": "The reaction energy by ωB97M(2) lies 38 kJ/mol outside the range of ωB97M-V, PBE0-D3(BJ) and r²SCAN-D4. Either side may be wrong, as where one determinant describes a species badly. In ωB97M-V the broken-symmetry singlet (a mixture of spins, with ⟨S²⟩ = 0.56 in ωB97M-V) of W(C6H6) is only 7 kJ/mol higher, which is too little to be sure of its spin.", "ωB97M-V": 391.4, "PBE0-D3(BJ)": 390.9, "r²SCAN-D4": 388.1, "ωB97M(2)": 429.6, "CCSD(T)": 404.9}], "agreement": {"margin": 4.0, "all methods": {"on_each_member's_sign": {"agree": 3, "disagree": 0}, "on_each_pair's_order": {"agree": 2, "disagree": 1}}, "PBE0-D3(BJ) against ωB97M-V": {"on_each_member's_sign": {"agree": 3, "disagree": 0}, "on_each_pair's_order": {"agree": 3, "disagree": 0}, "mean_difference": -9.9, "mean_absolute_difference_as_percent_of_the_mean_size": 5.8, "mean_absolute_difference_in_changes_between_members_as_percent_of_their_mean_size": 36.7}, "r²SCAN-D4 against ωB97M-V": {"on_each_member's_sign": {"agree": 3, "disagree": 0}, "on_each_pair's_order": {"agree": 3, "disagree": 0}, "mean_difference": 7.43, "mean_absolute_difference_as_percent_of_the_mean_size": 3.0, "mean_absolute_difference_in_changes_between_members_as_percent_of_their_mean_size": 13.8}, "ωB97M(2) against ωB97M-V": {"on_each_member's_sign": {"agree": 3, "disagree": 0}, "on_each_pair's_order": {"agree": 2, "disagree": 1}, "mean_difference": 84.7, "mean_absolute_difference_as_percent_of_the_mean_size": 26.4, "mean_absolute_difference_in_changes_between_members_as_percent_of_their_mean_size": 86.5}, "CCSD(T) against ωB97M-V": {"on_each_member's_sign": {"agree": 3, "disagree": 0}, "on_each_pair's_order": {"agree": 3, "disagree": 0}, "mean_difference": 48.5, "mean_absolute_difference_as_percent_of_the_mean_size": 15.1, "mean_absolute_difference_in_changes_between_members_as_percent_of_their_mean_size": 53.4}}}]}